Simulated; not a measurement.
{"formula": "TlCoCl3", "space_group": "P6_3/mmc", "property": "magnetic ordering temperature, exchange couplings and magnons", "method": {"name": "r²SCAN+U (U = 2.3 eV on Co) fit to collinear orders' energies, with a classical Monte Carlo", "program": "The DFT code and UppASD 6.0.2", "known_error": "On oxides and fluorides with a U it was mostly too low, and came within a quarter of the measured ordering temperature for 7 of 9 in our first test but only 1 of 11 in a second, where it gave 0.1 to 2 times the measured one, and it was far too high for a ferromagnetic iodide."}, "notes": ["These values belong to the calculated collinear order, which may well not be the real one, and another order would have others.", "The couplings are from the energies of collinear orders, with the relaxed crystal held. 10 runs were made, in cells of up to 20 atoms. The k-meshes have 24 to 64 points.", "The Curie–Weiss temperature is much rougher than an ordering temperature, and can have the wrong sign where couplings compete.", "A coupling's neighbours are the number of such pairs that an atom of its first site has, on average.", "With the same couplings, quantum spins S would have mean-field and Curie–Weiss temperatures (S + 1)/S times as large as these classical ones.", "With a U the couplings and magnons may still be too strong. Classical spins order too low, which can hide that in the temperature.", "The values leave out spin–orbit coupling.", "The remaining notes are on the crystal's structure and ground state.", "A real form can lie above another if it is made at high pressure or temperature. DFT can also misrank two forms, as r²SCAN puts rutile above anatase, and hcp Co above bcc.", "In our tests on five chlorides and bromides, the gap in r²SCAN with a U was up to 1.5 eV too narrow.", "r²SCAN+U can choose the wrong magnetic order, or give one to a crystal that really has none."], "caution": "Some of these results are doubtful; see the notes after them.", "values": {"neel_temperature_K": null, "mean_field_temperature_K": null, "curie_weiss_temperature_K": -44, "model_keeps_the_order": null, "magnon_bandwidth_meV": null, "mean_spins_with_what_they_induce_μB": {"Co": 3.0}, "chief_couplings": [{"pair": "Co–Co", "distance_Å": 2.97, "neighbours": 2, "spins": "opposed", "J_meV": -4.6}, {"pair": "Co–Co", "distance_Å": 6.94, "neighbours": 6, "spins": "67% opposed", "J_meV": -0.34}]}, "structure": {"cell": {"a": 6.941, "c": 5.931}, "sites": [["Tl", "2c", "1/3", "2/3", 0.25], ["Co", "2a", 0, 0, 0], ["Cl", "6h", 0.8379, 0.6758, 0.25]], "relaxed_in": "r²SCAN+U (U = 2.3 eV on Co)", "starting_structure": "a calculated one from the Materials Project"}, "ground_state": {"method": "r²SCAN+U", "program": "dft", "energy_above_hull_meV_per_atom": 14, "magnetic_order": "antiferromagnetic"}, "notes_on_the_results": {"notes": ["They are fitted to E = −Σ J e·e over pairs of unit vectors, so a positive J favours parallel spins. There are 3 couplings, out to 6.9 Å, which take in those of longer bonds. Of the couplings, 1 is too small to tell from none, and taken as none. The fit misses the energies by 0.37 meV per spin, where those energies span 10 meV per spin. So large a misfit could hide weak couplings that matter, so the results are rough.", "All of one atom's couplings add up to: Co +9.88 meV. In such a sum each counts as positive where it favours this order. In the model, parallel spins lie 11 meV per spin above this order, with the structure held.", "Cooled in UppASD, the model ends in a spiral or canted state, 0.17 meV per spin below this order. That gain is 3.3% of the cooled state's energy. In that state the Co–Co pairs at 6.94 Å that are parallel in this order have a mean cosine of −0.50, and the Co–Co pairs at 6.94 Å that are opposed in this order have a mean cosine of −0.50. The gain is under twice what the fit misses its own energies by, so it doesn't show which state is really lower.", "In a classical Monte Carlo (UppASD) the cooled state orders at 14 K, against 40 K in mean field. Since that state isn't the collinear order that was calculated, neither of its temperatures is given as a value.", "The remaining notes are on the crystal's structure and ground state.", "The crystal lies 14 meV per atom above another structure of this formula, one from the Materials Project in space group Pbca."]}, "run_times": {"this_property": ["r²SCAN+U single point, 10 runs (spin-polarised): from 13 s (10 atoms, 4×4×4 k-mesh) to 46 s (20 atoms, 24 k-points) on 4 vCPUs (AMD EPYC), summing to 4.5 min.", "UppASD, classical Heisenberg Monte Carlo temperature scan with the model's ground state (4 spins and 16 couplings per cell, supercells of some thousands of spins): 22 s on 16 vCPUs (AMD EPYC).", "Together these used 24 vCPU-minutes."]}}